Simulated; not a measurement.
{"formula": "NaSiBO4", "space_group": "P6_3", "property": "infrared spectrum", "method": {"name": "r²SCAN, from the harmonic vibrations at Γ and the Born charges", "program": "dft", "known_error": "In our tests of r²SCAN on 200 measured infrared and Raman lines of 41 crystals, half of the frequencies were within 1.6% and nine in ten within 7%, soft ones worst, but no intensity was compared with a measurement."}, "notes": ["By symmetry, the optical modes are 21E2, seen in Raman spectra alone; 20A + 20E1, seen in both Raman and infrared spectra; and 21B, seen in neither.", "Only a few kinds of bond are examined in naming a mode's motion, so it may also stretch others.", "The lines are at their harmonic, transverse frequencies. Stability away from Γ wasn't calculated. Intensities are areas, averaged over directions and for a mole of the formula as it's written. A relative one has the largest as 100, and is null where symmetry forbids the line. Brackets give the direction of the field that is absorbed. Only the main shares of the kinetic energy are given.", "The remaining notes are on the crystal's structure and ground state.", "A real form can lie above another if it is made at high pressure or temperature. DFT can also misrank two forms, as r²SCAN puts rutile above anatase, and hcp Co above bcc.", "The gap in r²SCAN is typically 20 to 30% too narrow, by our tests."], "caution": "The crystal's structure or ground state is in some doubt; see the notes after the results.", "values": {"infrared_active_lines": 40, "strongest_line_cm-1": 967, "its_intensity_km_per_mol": 1535, "total_intensity_km_per_mol": 5740, "highest_polar_longitudinal_frequency_cm-1": 1178, "lines": [{"frequency_cm-1": 74, "symmetry": "B", "relative_intensity": null, "raman_active": false, "kinetic_energy": "O 72%, Na 23%"}, {"frequency_cm-1": 92, "symmetry": "E2", "relative_intensity": null, "raman_active": true, "kinetic_energy": "O 73%, Si 16%"}, {"frequency_cm-1": 123, "symmetry": "E1 (⊥ c)", "relative_intensity": 0, "raman_active": true, "kinetic_energy": "O 85%"}, {"frequency_cm-1": 132, "symmetry": "A (∥ c)", "relative_intensity": 1, "raman_active": true, "kinetic_energy": "Na 96%"}, {"frequency_cm-1": 138, "symmetry": "E2", "relative_intensity": null, "raman_active": true, "kinetic_energy": "Na 95%"}, {"frequency_cm-1": 144, "symmetry": "E1 (⊥ c)", "relative_intensity": 1, "raman_active": true, "kinetic_energy": "Na 87%"}, {"frequency_cm-1": 153, "symmetry": "B", "relative_intensity": null, "raman_active": false, "kinetic_energy": "Na 96%"}, {"frequency_cm-1": 154, "symmetry": "A (∥ c)", "relative_intensity": 2, "raman_active": true, "kinetic_energy": "Na 67%, O 27%"}, {"frequency_cm-1": 160, "symmetry": "E2", "relative_intensity": null, "raman_active": true, "kinetic_energy": "Na 82%"}, {"frequency_cm-1": 163, "symmetry": "E1 (⊥ c)", "relative_intensity": 5, "raman_active": true, "kinetic_energy": "Na 46%, O 45%"}, {"frequency_cm-1": 176, "symmetry": "B", "relative_intensity": null, "raman_active": false, "kinetic_energy": "Na 78%, O 19%"}, {"frequency_cm-1": 186, "symmetry": "E1 (⊥ c)", "relative_intensity": 0, "raman_active": true, "kinetic_energy": "Na 51%, O 43%"}, {"frequency_cm-1": 186, "symmetry": "E2", "relative_intensity": null, "raman_active": true, "kinetic_energy": "O 57%, Na 27%"}, {"frequency_cm-1": 188, "symmetry": "A (∥ c)", "relative_intensity": 2, "raman_active": true, "kinetic_energy": "Na 84%"}, {"frequency_cm-1": 213, "symmetry": "B", "relative_intensity": null, "raman_active": false, "kinetic_energy": "Na 95%"}, {"frequency_cm-1": 220, "symmetry": "E2", "relative_intensity": null, "raman_active": true, "kinetic_energy": "O 51%, Na 36%"}, {"frequency_cm-1": 220, "symmetry": "A (∥ c)", "relative_intensity": 0, "raman_active": true, "kinetic_energy": "O 74%, Na 20%"}, {"frequency_cm-1": 247, "symmetry": "E1 (⊥ c)", "relative_intensity": 2, "raman_active": true, "kinetic_energy": "O 48%, Na 35%"}, {"frequency_cm-1": 262, "symmetry": "B", "relative_intensity": null, "raman_active": false, "kinetic_energy": "O 88%"}, {"frequency_cm-1": 268, "symmetry": "A (∥ c)", "relative_intensity": 0, "raman_active": true, "kinetic_energy": "O 68%, Si 16%"}, {"frequency_cm-1": 272, "symmetry": "E2", "relative_intensity": null, "raman_active": true, "kinetic_energy": "O 66%, Na 18%"}, {"frequency_cm-1": 277, "symmetry": "E1 (⊥ c)", "relative_intensity": 0, "raman_active": true, "kinetic_energy": "O 65%, Si 18%, Na 15%"}, {"frequency_cm-1": 291, "symmetry": "B", "relative_intensity": null, "raman_active": false, "kinetic_energy": "O 65%, Si 22%"}, {"frequency_cm-1": 294, "symmetry": "A (∥ c)", "relative_intensity": 0, "raman_active": true, "kinetic_energy": "O 71%, Si 18%"}, {"frequency_cm-1": 306, "symmetry": "E2", "relative_intensity": null, "raman_active": true, "kinetic_energy": "O 74%, Si 16%"}, {"frequency_cm-1": 311, "symmetry": "E1 (⊥ c)", "relative_intensity": 0, "raman_active": true, "kinetic_energy": "O 55%, Na 30%"}, {"frequency_cm-1": 314, "symmetry": "B", "relative_intensity": null, "raman_active": false, "kinetic_energy": "O 78%, Si 15%"}, {"frequency_cm-1": 327, "symmetry": "E2", "relative_intensity": null, "raman_active": true, "kinetic_energy": "O 76%"}, {"frequency_cm-1": 354, "symmetry": "A (∥ c)", "relative_intensity": 0, "raman_active": true, "kinetic_energy": "O 94%"}, {"frequency_cm-1": 360, "symmetry": "B", "relative_intensity": null, "raman_active": false, "kinetic_energy": "O 63%, Si 31%"}, {"frequency_cm-1": 362, "symmetry": "E2", "relative_intensity": null, "raman_active": true, "kinetic_energy": "O 66%, Na 17%"}, {"frequency_cm-1": 383, "symmetry": "E1 (⊥ c)", "relative_intensity": 0, "raman_active": true, "kinetic_energy": "O 81%"}, {"frequency_cm-1": 386, "symmetry": "A (∥ c)", "relative_intensity": 0, "raman_active": true, "kinetic_energy": "O 50%, Si 42%"}, {"frequency_cm-1": 408, "symmetry": "E2", "relative_intensity": null, "raman_active": true, "kinetic_energy": "O 80%, Si 16%"}, {"frequency_cm-1": 421, "symmetry": "B", "relative_intensity": null, "raman_active": false, "kinetic_energy": "O 73%, B 18%"}, {"frequency_cm-1": 423, "symmetry": "B", "relative_intensity": null, "raman_active": false, "kinetic_energy": "O 68%, Si 29%"}, {"frequency_cm-1": 439, "symmetry": "A (∥ c)", "relative_intensity": 0, "raman_active": true, "kinetic_energy": "O 89%"}, {"frequency_cm-1": 454, "symmetry": "E1 (⊥ c)", "relative_intensity": 2, "raman_active": true, "kinetic_energy": "O 77%, Si 18%"}, {"frequency_cm-1": 458, "symmetry": "B", "relative_intensity": null, "raman_active": false, "kinetic_energy": "O 73%, Si 25%"}, {"frequency_cm-1": 467, "symmetry": "A (∥ c)", "relative_intensity": 5, "raman_active": true, "kinetic_energy": "O 84%"}, {"frequency_cm-1": 480, "symmetry": "E2", "relative_intensity": null, "raman_active": true, "kinetic_energy": "O 77%, Si 19%"}, {"frequency_cm-1": 490, "symmetry": "B", "relative_intensity": null, "raman_active": false, "kinetic_energy": "O 89%"}, {"frequency_cm-1": 493, "symmetry": "E1 (⊥ c)", "relative_intensity": 2, "raman_active": true, "kinetic_energy": "O 92%"}, {"frequency_cm-1": 518, "symmetry": "A (∥ c)", "relative_intensity": 0, "raman_active": true, "kinetic_energy": "O 86%"}, {"frequency_cm-1": 534, "symmetry": "E2", "relative_intensity": null, "raman_active": true, "kinetic_energy": "O 81%"}, {"frequency_cm-1": 541, "symmetry": "E1 (⊥ c)", "relative_intensity": 11, "raman_active": true, "kinetic_energy": "O 76%, Si 21%"}, {"frequency_cm-1": 552, "symmetry": "B", "relative_intensity": null, "raman_active": false, "kinetic_energy": "O 72%"}, {"frequency_cm-1": 561, "symmetry": "A (∥ c)", "relative_intensity": 7, "raman_active": true, "kinetic_energy": "O 66%, Si 25%"}, {"frequency_cm-1": 572, "symmetry": "E2", "relative_intensity": null, "raman_active": true, "kinetic_energy": "O 69%, Si 25%"}, {"frequency_cm-1": 588, "symmetry": "A (∥ c)", "relative_intensity": 10, "raman_active": true, "kinetic_energy": "O 75%, Si 19%"}, {"frequency_cm-1": 588, "symmetry": "B", "relative_intensity": null, "raman_active": false, "kinetic_energy": "O 75%, Si 20%"}, {"frequency_cm-1": 592, "symmetry": "E1 (⊥ c)", "relative_intensity": 27, "raman_active": true, "kinetic_energy": "O 63%, Si 31%"}, {"frequency_cm-1": 629, "symmetry": "E2", "relative_intensity": null, "raman_active": true, "kinetic_energy": "O 61%, Si 36%"}, {"frequency_cm-1": 635, "symmetry": "E1 (⊥ c)", "relative_intensity": 1, "raman_active": true, "kinetic_energy": "O 60%, Si 37%"}, {"frequency_cm-1": 791, "symmetry": "E1 (⊥ c)", "relative_intensity": 1, "raman_active": true, "kinetic_energy": "O 48%, B 48%"}, {"frequency_cm-1": 817, "symmetry": "E2", "relative_intensity": null, "raman_active": true, "kinetic_energy": "O 57%, B 39%"}, {"frequency_cm-1": 835, "symmetry": "B", "relative_intensity": null, "raman_active": false, "kinetic_energy": "O 54%, B 37%"}, {"frequency_cm-1": 858, "symmetry": "A (∥ c)", "relative_intensity": 27, "raman_active": true, "kinetic_energy": "B 81%", "motion": "stretches B–O"}, {"frequency_cm-1": 876, "symmetry": "E2", "relative_intensity": null, "raman_active": true, "kinetic_energy": "B 77%", "motion": "stretches B–O"}, {"frequency_cm-1": 899, "symmetry": "E1 (⊥ c)", "relative_intensity": 22, "raman_active": true, "kinetic_energy": "B 73%", "motion": "stretches B–O"}, {"frequency_cm-1": 915, "symmetry": "E1 (⊥ c)", "relative_intensity": 13, "raman_active": true, "kinetic_energy": "B 67%, O 19%", "motion": "stretches B–O"}, {"frequency_cm-1": 933, "symmetry": "B", "relative_intensity": null, "raman_active": false, "kinetic_energy": "B 54%, O 45%", "motion": "stretches B–O"}, {"frequency_cm-1": 939, "symmetry": "A (∥ c)", "relative_intensity": 9, "raman_active": true, "kinetic_energy": "O 62%, B 23%, Si 15%", "motion": "stretches B–O"}, {"frequency_cm-1": 940, "symmetry": "E2", "relative_intensity": null, "raman_active": true, "kinetic_energy": "B 51%, O 31%, Si 19%", "motion": "stretches B–O"}, {"frequency_cm-1": 947, "symmetry": "E1 (⊥ c)", "relative_intensity": 56, "raman_active": true, "kinetic_energy": "O 71%, Si 22%"}, {"frequency_cm-1": 948, "symmetry": "A (∥ c)", "relative_intensity": 43, "raman_active": true, "kinetic_energy": "O 66%, Si 22%"}, {"frequency_cm-1": 956, "symmetry": "B", "relative_intensity": null, "raman_active": false, "kinetic_energy": "O 48%, Si 37%"}, {"frequency_cm-1": 959, "symmetry": "E2", "relative_intensity": null, "raman_active": true, "kinetic_energy": "O 66%, Si 25%"}, {"frequency_cm-1": 962, "symmetry": "A (∥ c)", "relative_intensity": 0, "raman_active": true, "kinetic_energy": "O 62%, Si 35%"}, {"frequency_cm-1": 965, "symmetry": "B", "relative_intensity": null, "raman_active": false, "kinetic_energy": "O 67%, Si 24%"}, {"frequency_cm-1": 966, "symmetry": "E2", "relative_intensity": null, "raman_active": true, "kinetic_energy": "O 58%, Si 23%, B 19%"}, {"frequency_cm-1": 967, "symmetry": "E1 (⊥ c)", "relative_intensity": 100, "raman_active": true, "kinetic_energy": "O 71%, Si 20%"}, {"frequency_cm-1": 976, "symmetry": "A (∥ c)", "relative_intensity": 11, "raman_active": true, "kinetic_energy": "B 43%, O 37%, Si 20%"}, {"frequency_cm-1": 993, "symmetry": "A (∥ c)", "relative_intensity": 6, "raman_active": true, "kinetic_energy": "B 71%, O 21%", "motion": "stretches B–O"}, {"frequency_cm-1": 1026, "symmetry": "B", "relative_intensity": null, "raman_active": false, "kinetic_energy": "B 65%, O 19%, Si 16%", "motion": "stretches B–O"}, {"frequency_cm-1": 1048, "symmetry": "A (∥ c)", "relative_intensity": 3, "raman_active": true, "kinetic_energy": "O 95%"}, {"frequency_cm-1": 1104, "symmetry": "B", "relative_intensity": null, "raman_active": false, "kinetic_energy": "O 53%, B 45%", "motion": "stretches B–O"}, {"frequency_cm-1": 1106, "symmetry": "E1 (⊥ c)", "relative_intensity": 2, "raman_active": true, "kinetic_energy": "O 55%, B 43%", "motion": "stretches B–O"}, {"frequency_cm-1": 1107, "symmetry": "E2", "relative_intensity": null, "raman_active": true, "kinetic_energy": "O 63%, B 25%", "motion": "stretches B–O"}, {"frequency_cm-1": 1120, "symmetry": "E2", "relative_intensity": null, "raman_active": true, "kinetic_energy": "O 66%, B 23%", "motion": "stretches B–O"}, {"frequency_cm-1": 1126, "symmetry": "B", "relative_intensity": null, "raman_active": false, "kinetic_energy": "O 75%, Si 25%"}, {"frequency_cm-1": 1127, "symmetry": "E1 (⊥ c)", "relative_intensity": 1, "raman_active": true, "kinetic_energy": "O 73%, Si 23%"}]}, "structure": {"cell": {"a": 8.031, "c": 7.693}, "sites": [["Na", "2a", 0, 0, 0], ["Na", "2b", "1/3", "2/3", 0.0326], ["Na", "2b", "1/3", "2/3", 0.464], ["Si", "6c", 0.0221, 0.339, 0.7187], ["B", "6c", 0.0184, 0.3383, 0.3387], ["O", "6c", 0.0731, 0.5295, 0.2642], ["O", "6c", 0.0933, 0.3677, 0.5184], ["O", "6c", 0.1127, 0.2521, 0.2401], ["O", "6c", 0.1903, 0.7902, 0.8401]], "relaxed_in": "r²SCAN", "starting_structure": "a calculated one from the Materials Project"}, "ground_state": {"method": "r²SCAN", "program": "dft", "energy_above_hull_meV_per_atom": 9, "magnetic_order": "none"}, "notes_on_the_results": {"notes": ["The Born charges, as means over directions and each element's atoms, are 1.10 for Na, 3.23 for Si, 2.63 for B and −1.74 for O. A line's dipole needn't follow from the mean Born charges, since their principal values run from −2.87 to −1.12 for O.", "The remaining notes are on the crystal's structure and ground state.", "The crystal lies 9 meV per atom above another structure of this formula, in space group P2_1/c."]}, "run_times": {"this_property": ["r²SCAN DFPT Γ-point phonons, permittivity and Born charges with their ground state (42 atoms, 3×3×3 k-mesh): 9.8 min on 16 vCPUs (AMD EPYC)."]}}